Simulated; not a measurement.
{"formula": "La8Co2Ni", "space_group": "Cm", "property": "magnetic ground state among collinear orders", "method": {"name": "r²SCAN", "program": "dft", "known_error": "On metals of V to Ni other than oxides and halides in our tests, it told rightly whether a magnet has a net moment or is an antiferromagnet in 82 of 96, made strong magnets' net moments 14% too large on average, and gave moments to 13 of 22 that have no magnetic order. Its competing phases and elements may have used any of our builds. Put on one zero, their energies agreed within 0.13 meV per atom in nine of ten, but about one magnetic run in fifty ended in another state."}, "notes": ["r²SCAN puts the magnetic metals Cr, Fe and Co too low in energy beside many of their compounds, so one that has been made can seem unstable, most of all where that element is among its competing phases."], "structure": {"cell": {"a": 9.017, "b": 11.434, "c": 6.779, "beta": 109.63}, "sites": [["La", "2a", 0, 0, 0], ["La", "2a", 0.2625, 0, 0.5404], ["La", "4b", 0.128, 0.3192, 0.7448], ["La", "4b", 0.331, 0.3541, 0.3964], ["La", "4b", 0.4218, 0.1477, 0.1107], ["Co", "4b", 0.1341, 0.1904, 0.2779], ["Ni", "2a", 0.6376, 0, -0.0096]], "relaxed_in": "r²SCAN", "starting_structure": "a calculated one from the Alexandria database"}, "values": {"magnetic_order": "none", "kind_of_order_is_decided_in_this_method": true, "net_moment_μB_per_formula_unit": 0.0}, "ground_state": {"method": "r²SCAN", "program": "dft", "energy_above_hull_meV_per_atom": 106}, "notes_on_the_results": {"notes": ["No lower state came from starting with parallel or opposed spins. The relaxation ended with a net 0.30 μB in its cell of 11 atoms, which counts as only a trace, so the final run had no spin."]}}